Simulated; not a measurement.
{"step": "CH3NHCHCH2* → CH3NHCHCH* + H*", "face": "CoSi(100)", "about": "Part of a network of reactions for the thermal atomic layer deposition of CoSi on itself. The slab was cut from the crystal at rev-vdW-DF2's lattice (a = 4.419 Å), and is 7.5 Å thick, with its lowest 50% of atoms held and Co and Si outermost. In rev-vdW-DF2 it had the lowest surface energy, by only 1 to 3%, of 29 endings of 6 low-index faces that aren't polar, each in its smallest cell, at chemical potentials midway between those of the film's equilibria with its two neighbouring solids. In rev-vdW-DF2's tests of this slab with Cl, CO and an adatom, a finer k-mesh than the energies' moved an energy of adsorption by up to 0.008 eV (0.5%), a wider cell (where the site was the same) by 0.005 eV (0.3%), and more held layers by 0.01 eV (0.7%), where the percentages are of those energies' mean size. The clean slab has no moment in rev-vdW-DF2, but r²SCAN+rVV10 has a magnetic state that is 20 meV an atom lower, which isn't used.", "method": "Plane-wave PAW DFT in our DFT code. rev-vdW-DF2 made the structures and vibrations, from starts that learned potentials proposed, and r²SCAN+rVV10, optB88-vdW and RPBE are single points on those structures. optB88-vdW is close kin to rev-vdW-DF2, so their agreement shows little, and RPBE has no dispersion, so it binds large fragments too weakly. A star marks what is adsorbed. Each fragment is alone in its cell on a clean face, where a film that grows is crowded and rough. Energies are electronic, with no zero-point energy unless they say so. The slab is Co48Si48, with its lowest 48 atoms held, in a cell of 1.17 nm² by 25 Å, with a dipole correction. Its k-mesh is 2×2 shifted for structures and 3×3 for energies, which are extrapolated from a Gaussian smearing of 0.2 eV. Each energy had a search for lower electronic states. rev-vdW-DF2's also tested for a magnet, and the other methods have spin only where it found one. Wavenumbers are with the slab held still, so by the reduced mass the stretch of a bond to one of its atoms is too low, by up to about half where that atom is much the lighter. Reactants and products are each at their lowest found, and apart, from runs that aren't among those timed here. Free molecules and solids were relaxed in rev-vdW-DF2 too, in cells and meshes of their own, and each method has one cutoff for them and the slab. Atoms count as bonded within 1.22 times the sum of their covalent radii plus 0.1 Å, and hollows of different stacking aren't told apart.", "search": "The learned potential PET-MAD began 18 scans and 40 guesses with the bonds half made, and refined the lowest, which it also tried at 24 other places. Another learned potential climbed from 32 copies of the lowest tops. DFT tried 3 of the lowest paths, and a lower one may exist. Moves between sites and conformers are taken to be faster than the step. One calculator jumped between all these structures, which is the likely cause of any warning on its trajectory's energy.", "known_errors": ["Against 15 barriers of small molecules on Ru, Rh, Ir and NiAl, derived from measurements (three are those of functionals that match molecular beams, one of them RPBE), the mean absolute error was 0.41 eV (46% of the mean size) in rev-vdW-DF2, 0.50 (55%) in r²SCAN+rVV10, 0.35 (39%) in optB88-vdW and 0.16 (18%) in RPBE. On average rev-vdW-DF2 put the 7 from the gas 0.56 eV (77%) too low, the 5 splittings on the surface 0.29 eV (31%) too low and the 3 recombinations 0.28 eV (22%) too high. In rev-vdW-DF2, 29 differences between them of over 0.2 eV (0.87 on average) were 58% off, and 86% had the right sign. So rev-vdW-DF2 missed our pass mark (0.2 eV and 25%, with differences under 50% off and 85% right in sign). RPBE met it. Trends between faces are barely tested. No measured case had a halogen, a precursor or a large ligand, or was on Mo or a silicide.", "A random 162 steps were searched again on PET-MAD alone, about three times as hard and from another seed. In rev-vdW-DF2 its top was over 0.1 eV lower (about 14% of a typical barrier) in 24, and that much higher in 11. Only 10 of the lower ones were converged saddles that lead to the products, and those were at most 0.5 eV lower.", "As a test of the program alone, VASP made r²SCAN+rVV10 single points on the same structures for 1099 steps of smaller fragments without spin. Its barriers differed from our DFT code's by a mean 0.004 eV (0.6% of their mean size), and by at most 0.03."], "outcome": "The top is a saddle that was converged on DFT's forces, with a negative curvature along its mode. DFT relaxations from its two sides gave the structures before and after it. Those could stop at 0.05 eV/Å, so either may be a shelf and no true minimum.", "top_above_the_reactants_eV": {"rev-vdW-DF2": 1.0, "r²SCAN+rVV10": 1.05, "optB88-vdW": 1.01, "RPBE": 0.82, "range": "0.23 eV, 24% of their mean size (0.05 eV without RPBE)"}, "top_above_the_free_molecule_eV": {"rev-vdW-DF2": -0.81, "r²SCAN+rVV10": -0.98, "optB88-vdW": -0.75, "RPBE": 0.11, "range": "1.09 eV, 165% of their mean size (0.23 eV without RPBE)", "signs": "differ, but only by RPBE's"}, "reaction_energy_eV": {"rev-vdW-DF2": 0.55, "r²SCAN+rVV10": 0.57, "optB88-vdW": 0.52, "RPBE": 0.35, "range": "0.22 eV, 44% of their mean size (0.05 eV without RPBE)", "signs": "agree"}, "rates": {"about": "By transition-state theory, at kT/h over the highest in free energy of the top and the two sides, with no tunnelling, diffusion or count of equivalent paths. Where two fragments meet, a constant is per site, and is to be multiplied by both coverages. The adsorbate's atoms vibrate harmonically on a rigid slab, with imaginary modes and those under 50 cm⁻¹ raised to that, which understates the entropy of what is loosely bound.", "°C": [200, 300, 400], "forward": {"rev-vdW-DF2_zero_point_change_to_the_top_eV": -0.17, "rev-vdW-DF2_prefactor_over_the_top_at_300_°C_per_s": "1.0e+14", "log10_rate_constant_per_s": {"rev-vdW-DF2": [5.0, 6.7, 7.9], "r²SCAN+rVV10": [4.5, 6.3, 7.5], "optB88-vdW": [4.9, 6.6, 7.8], "RPBE": [7.0, 8.3, 9.2], "range": [2.5, 2.0, 1.7], "range_without_RPBE": [0.5, 0.4, 0.4]}}, "backward": {"rev-vdW-DF2_zero_point_change_to_the_top_eV": -0.02, "rev-vdW-DF2_prefactor_over_the_top_at_300_°C_per_s": "1.9e+13", "log10_rate_constant_per_s": {"rev-vdW-DF2": [8.6, 9.4, 10.1], "r²SCAN+rVV10": [8.2, 9.2, 9.8], "optB88-vdW": [8.2, 9.1, 9.8], "RPBE": [8.4, 9.3, 9.9], "range": [0.4, 0.3, 0.3], "range_without_RPBE": [0.4, 0.3, 0.3]}}, "from_the_gas": {"about": "Of an ideal gas that is trapped at every collision, and then either leaves or takes this step, on 15 sites a nm².", "collisions_per_site_and_s_at_10_Pa": [11000.0, 9700.0, 9000.0], "log10_chance_per_collision": {"rev-vdW-DF2": [0.0, 0.0, 0.0], "r²SCAN+rVV10": [0.0, 0.0, 0.0], "optB88-vdW": [0.0, 0.0, 0.0], "RPBE": [-4.9, -4.7, -4.5], "range": [4.9, 4.7, 4.5], "range_without_RPBE": [0.0, 0.0, 0.0]}}}, "in_rev-vdW-DF2": {"apart": {"CH3NHCHCH2*": "C to 1 Co (×2); N to 1 Si", "CH3NHCHCH*": "C to 1 Co and 1 Si; C to 1 Co", "H*": "H to 1 Co and 1 Si"}, "along_the_path": {"before": {"eV_against_the_top_on_the_structures_mesh": -0.23, "parting_C1–H3_Å": 1.17, "bonded": "C to 1 Co and 1 Si; H to 1 Co"}, "top": {"eV_against_the_top_on_the_structures_mesh": 0.0, "parting_C1–H3_Å": 1.66, "bonded": "C to 1 Co and 1 Si; H to 1 Co"}, "after": {"eV_against_the_top_on_the_structures_mesh": -0.07, "parting_C1–H3_Å": 2.22, "bonded": "C to 1 Co and 1 Si; H to 1 Co"}}, "at_the_top": {"bonds_to_the_slab_Å": {"C1–Si(s)": [2.02], "C1–Co(s)": [2.03], "H3–Co(s)": [1.49]}, "own_bonds_Å": {"C1–C4": 1.41, "C4–N6": 1.33, "N6–C8": 1.45}, "bader_charge_e": -0.31, "bader_charges_e": {"C1": -0.59, "C4": 0.53, "N6": -1.15, "C8": 0.35}, "work_function_eV": {"clean": 4.79, "with_it": 3.73}, "d_band_centre_of_the_bonded_atoms_when_clean_eV": -1.05, "largest_move_of_a_slab_atom_Å": 0.15, "wavenumbers_cm-1": "592i 50 70 82 124 189 231 277 379 449 515 643 651 862 938 963 1097 1123 1136 1263 1340 1354 1406 1425 1453 1588 1943 2930 3002 3008 3038 3043 3272", "structure_Å": "C1 0.00 0.00 1.71; H2 0.99 0.19 2.15; H3 -0.52 1.56 1.50; C4 -0.86 -0.61 2.64; H5 -0.42 -1.09 3.53; N6 -2.18 -0.68 2.57; H7 -2.64 -0.24 1.75; C8 -3.02 -1.49 3.43; H9 -3.27 -2.45 2.95; H10 -3.95 -0.96 3.65; H11 -2.49 -1.69 4.37; Si(s) 0.51 -1.07 0.07; Co(s) -0.52 1.10 0.08"}}, "notes": ["No barrier was sought between the gas and its adsorbed state."], "run_times": ["a search for a fragment's poses with the learned potential PET-MAD (107 atoms): 721 s on 16 vCPUs (AMD EPYC).", "a search for a step's saddles with the learned potential PET-MAD (107 atoms): 2,293 s on 16 vCPUs (AMD EPYC).", "rev-vdW-DF2 search for a saddle and its ends in our DFT code, with the learned potential PET-MAD choosing the steps (107 atoms): 1,053 s on 16 vCPUs (AMD EPYC).", "rev-vdW-DF2 relaxation of a slab in our DFT code (96 atoms): 26 s on 16 vCPUs (AMD EPYC).", "rev-vdW-DF2 single point on a slab in our DFT code, with a search for lower electronic states, 3 runs (96 to 107 atoms): 18 to 914 s each on 16 vCPUs (AMD EPYC).", "r²SCAN+rVV10 single point on a slab in our DFT code, with a search for lower electronic states, 2 runs (96 to 107 atoms): 173 to 259 s each on 16 vCPUs (AMD EPYC).", "optB88-vdW single point on a slab in our DFT code, with a search for lower electronic states, 2 runs (96 to 107 atoms): 42 to 96 s each on 16 vCPUs (AMD EPYC).", "RPBE single point on a slab in our DFT code, with a search for lower electronic states, 2 runs (96 to 107 atoms): 36 to 66 s each on 16 vCPUs (AMD EPYC, Intel Xeon).", "searches for saddles and their ends with a learned potential, and not DFT (107 atoms): 20 s on one shared H100.", "rev-vdW-DF2 force constants of an adsorbate by finite differences in our DFT code, 2 runs (107 atoms): 784 to 866 s each on 16 vCPUs (AMD EPYC)."]}